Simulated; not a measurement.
{"series": "the step X–Y + H₂ → X–H + H–Y (X and Y are the bond's own atoms), at the bonds of one interface in a stack of amorphous ZrO₂ on amorphous Al₂O₃, at interface 1, amorphous ZrO₂ under amorphous Al₂O₃", "what_changes": "the bond", "about": "These values are gathered from the members' own records, and the series may have further members that aren't given here. A pair of members is compared in the methods that have both. The methods disagree on it if two put it in opposite orders, each by more than any stated margin, and it's otherwise too close to tell if one is within that margin. Signs are counted likewise. A percentage is null where the mean size is within the margin. Agreement between methods doesn't show that they're right.", "quantities": [{"quantity": "the barrier from the start, in eV", "methods_and_checks": ["Plane-wave PAW DFT, with waves that fade out about a cutoff of 510 eV and end at 561, the one k-point (¼, ¼, ¼) and 0.01 eV of Gaussian smearing. A learned potential proposed each route, and r²SCAN and HSE06 each relaxed its ends and its elastic band, unless a member's note says otherwise. The other hybrids are single points on HSE06's path, and the other functionals on r²SCAN's. Each member has its own lowest route, so the partner atoms can differ, as well as what the series changes. A route has a start and an end. Each is this route's own local minimum, with the reactants or the products side by side, and their lowest form can lie well under it. Against 10 measured activation energies of H₂'s reaction with dangling bonds and of the H's loss, with zero-point terms, HSE06 was 0.35 eV off on average (16% of their size). That missed our marks, but beat predicting no change between like cases. The others' mean misses were: HISS 0.36 eV (17%), r²SCAN 0.39 eV (18%). At the Si and Ge of a channel, its barriers counted from H₂ in the gas were on average 0.33 eV too low (21%), and its energies to free an H atom 0.48 eV too high (18%). Some of the measured barriers count from H₂ dissolved in the oxide, which could move that first error by 0.1 eV (6%) either way. Those are all in Si, SiGe, SiC or SiO₂, and no other material's, passivant's or step's energy was checked."], "members": [{"member": "one of the stack's own Al–O bonds, at Al124–O88, 1.0 Å into the amorphous Al₂O₃ from interface 1, amorphous ZrO₂ under amorphous Al₂O₃", "HSE06": 0.27, "HISS": 0.23, "r²SCAN": 0.32, "r²SCAN+rVV10": 0.33, "RPBE": 0.48}, {"member": "one of the stack's own Zr–O bonds, at Zr39–O83, 1.3 Å into the amorphous ZrO₂ from interface 1, amorphous ZrO₂ under amorphous Al₂O₃", "note": "In HSE06 the program warned that an end may lie above its minimum, which would make the barrier from it too low. In HSE06 the path passes a well of at least 0.24 eV, so it is more than one step, and only one of its tops was climbed. In HSE06 the path dips at least 0.24 eV under its end on that side of the top, so the barrier from that dip is higher.", "HSE06": 0.4, "HISS": 0.48, "r²SCAN": 0.38, "r²SCAN+rVV10": 0.38, "RPBE": 0.39}], "agreement": {"margin": 0.05, "all methods": {"on_each_member's_sign": {"agree": 2, "disagree": 0}, "on_each_pair's_order": {"agree": 0, "disagree": 1}}, "HISS against HSE06": {"on_each_member's_sign": {"agree": 2, "disagree": 0}, "on_each_pair's_order": {"agree": 1, "disagree": 0}, "mean_difference": 0.02, "mean_absolute_difference_as_percent_of_the_mean_size": 17.9, "mean_absolute_difference_in_changes_between_members_as_percent_of_their_mean_size": 92.3}, "r²SCAN against HSE06": {"on_each_member's_sign": {"agree": 2, "disagree": 0}, "on_each_pair's_order": {"agree": 1, "disagree": 0}, "mean_difference": 0.015, "mean_absolute_difference_as_percent_of_the_mean_size": 10.4, "mean_absolute_difference_in_changes_between_members_as_percent_of_their_mean_size": 53.8}, "r²SCAN+rVV10 against HSE06": {"on_each_member's_sign": {"agree": 2, "disagree": 0}, "on_each_pair's_order": {"agree": 0, "disagree": 0, "too_close_to_tell": 1}, "mean_difference": 0.02, "mean_absolute_difference_as_percent_of_the_mean_size": 11.9, "mean_absolute_difference_in_changes_between_members_as_percent_of_their_mean_size": 61.5}, "RPBE against HSE06": {"on_each_member's_sign": {"agree": 2, "disagree": 0}, "on_each_pair's_order": {"agree": 0, "disagree": 1}, "mean_difference": 0.1, "mean_absolute_difference_as_percent_of_the_mean_size": 32.8, "mean_absolute_difference_in_changes_between_members_as_percent_of_their_mean_size": 169.2}}}, {"quantity": "the reverse barrier, in eV", "methods_and_checks": ["Plane-wave PAW DFT, with waves that fade out about a cutoff of 510 eV and end at 561, the one k-point (¼, ¼, ¼) and 0.01 eV of Gaussian smearing. A learned potential proposed each route, and r²SCAN and HSE06 each relaxed its ends and its elastic band, unless a member's note says otherwise. The other hybrids are single points on HSE06's path, and the other functionals on r²SCAN's. Each member has its own lowest route, so the partner atoms can differ, as well as what the series changes. A route has a start and an end. Each is this route's own local minimum, with the reactants or the products side by side, and their lowest form can lie well under it. Against 10 measured activation energies of H₂'s reaction with dangling bonds and of the H's loss, with zero-point terms, HSE06 was 0.35 eV off on average (16% of their size). That missed our marks, but beat predicting no change between like cases. The others' mean misses were: HISS 0.36 eV (17%), r²SCAN 0.39 eV (18%). At the Si and Ge of a channel, its barriers counted from H₂ in the gas were on average 0.33 eV too low (21%), and its energies to free an H atom 0.48 eV too high (18%). Some of the measured barriers count from H₂ dissolved in the oxide, which could move that first error by 0.1 eV (6%) either way. Those are all in Si, SiGe, SiC or SiO₂, and no other material's, passivant's or step's energy was checked."], "members": [{"member": "one of the stack's own Al–O bonds, at Al124–O88, 1.0 Å into the amorphous Al₂O₃ from interface 1, amorphous ZrO₂ under amorphous Al₂O₃", "HSE06": 0.37, "HISS": 0.35, "r²SCAN": 0.27, "r²SCAN+rVV10": 0.27, "RPBE": 0.31}, {"member": "one of the stack's own Zr–O bonds, at Zr39–O83, 1.3 Å into the amorphous ZrO₂ from interface 1, amorphous ZrO₂ under amorphous Al₂O₃", "note": "In HSE06 the program warned that an end may lie above its minimum, which would make the barrier from it too low. In HSE06 the path passes a well of at least 0.24 eV, so it is more than one step, and only one of its tops was climbed. In HSE06 the path dips at least 0.24 eV under its end on that side of the top, so the barrier from that dip is higher.", "HSE06": 0.87, "HISS": 0.96, "r²SCAN": 0.76, "r²SCAN+rVV10": 0.76, "RPBE": 0.7}], "agreement": {"margin": 0.05, "all methods": {"on_each_member's_sign": {"agree": 2, "disagree": 0}, "on_each_pair's_order": {"agree": 1, "disagree": 0}}, "HISS against HSE06": {"on_each_member's_sign": {"agree": 2, "disagree": 0}, "on_each_pair's_order": {"agree": 1, "disagree": 0}, "mean_difference": 0.035, "mean_absolute_difference_as_percent_of_the_mean_size": 8.9, "mean_absolute_difference_in_changes_between_members_as_percent_of_their_mean_size": 22.0}, "r²SCAN against HSE06": {"on_each_member's_sign": {"agree": 2, "disagree": 0}, "on_each_pair's_order": {"agree": 1, "disagree": 0}, "mean_difference": -0.105, "mean_absolute_difference_as_percent_of_the_mean_size": 16.9, "mean_absolute_difference_in_changes_between_members_as_percent_of_their_mean_size": 2.0}, "r²SCAN+rVV10 against HSE06": {"on_each_member's_sign": {"agree": 2, "disagree": 0}, "on_each_pair's_order": {"agree": 1, "disagree": 0}, "mean_difference": -0.105, "mean_absolute_difference_as_percent_of_the_mean_size": 16.9, "mean_absolute_difference_in_changes_between_members_as_percent_of_their_mean_size": 2.0}, "RPBE against HSE06": {"on_each_member's_sign": {"agree": 2, "disagree": 0}, "on_each_pair's_order": {"agree": 1, "disagree": 0}, "mean_difference": -0.115, "mean_absolute_difference_as_percent_of_the_mean_size": 18.5, "mean_absolute_difference_in_changes_between_members_as_percent_of_their_mean_size": 22.0}}}, {"quantity": "the reaction energy, in eV", "methods_and_checks": ["Plane-wave PAW DFT, with waves that fade out about a cutoff of 510 eV and end at 561, the one k-point (¼, ¼, ¼) and 0.01 eV of Gaussian smearing. A learned potential proposed each route, and r²SCAN and HSE06 each relaxed its ends and its elastic band, unless a member's note says otherwise. The other hybrids are single points on HSE06's path, and the other functionals on r²SCAN's. Each member has its own lowest route, so the partner atoms can differ, as well as what the series changes. A route has a start and an end. Each is this route's own local minimum, with the reactants or the products side by side, and their lowest form can lie well under it. Against 10 measured activation energies of H₂'s reaction with dangling bonds and of the H's loss, with zero-point terms, HSE06 was 0.35 eV off on average (16% of their size). That missed our marks, but beat predicting no change between like cases. The others' mean misses were: HISS 0.36 eV (17%), r²SCAN 0.39 eV (18%). At the Si and Ge of a channel, its barriers counted from H₂ in the gas were on average 0.33 eV too low (21%), and its energies to free an H atom 0.48 eV too high (18%). Some of the measured barriers count from H₂ dissolved in the oxide, which could move that first error by 0.1 eV (6%) either way. Those are all in Si, SiGe, SiC or SiO₂, and no other material's, passivant's or step's energy was checked."], "members": [{"member": "one of the stack's own Al–O bonds, at Al124–O88, 1.0 Å into the amorphous Al₂O₃ from interface 1, amorphous ZrO₂ under amorphous Al₂O₃", "HSE06": -0.1, "HISS": -0.12, "r²SCAN": 0.05, "r²SCAN+rVV10": 0.06, "RPBE": 0.17}, {"member": "one of the stack's own Zr–O bonds, at Zr39–O83, 1.3 Å into the amorphous ZrO₂ from interface 1, amorphous ZrO₂ under amorphous Al₂O₃", "note": "In HSE06 the program warned that an end may lie above its minimum, which would make the barrier from it too low. In HSE06 the path passes a well of at least 0.24 eV, so it is more than one step, and only one of its tops was climbed. In HSE06 the path dips at least 0.24 eV under its end on that side of the top, so the barrier from that dip is higher.", "HSE06": -0.47, "HISS": -0.49, "r²SCAN": -0.38, "r²SCAN+rVV10": -0.38, "RPBE": -0.31}], "agreement": {"margin": 0.05, "all methods": {"on_each_member's_sign": {"agree": 1, "disagree": 1}, "on_each_pair's_order": {"agree": 1, "disagree": 0}}, "HISS against HSE06": {"on_each_member's_sign": {"agree": 2, "disagree": 0}, "on_each_pair's_order": {"agree": 1, "disagree": 0}, "mean_difference": -0.02, "mean_absolute_difference_as_percent_of_the_mean_size": 7.0, "mean_absolute_difference_in_changes_between_members_as_percent_of_their_mean_size": 0.0}, "r²SCAN against HSE06": {"on_each_member's_sign": {"agree": 1, "disagree": 0, "too_close_to_tell": 1}, "on_each_pair's_order": {"agree": 1, "disagree": 0}, "mean_difference": 0.12, "mean_absolute_difference_as_percent_of_the_mean_size": 42.1, "mean_absolute_difference_in_changes_between_members_as_percent_of_their_mean_size": 16.2}, "r²SCAN+rVV10 against HSE06": {"on_each_member's_sign": {"agree": 1, "disagree": 1}, "on_each_pair's_order": {"agree": 1, "disagree": 0}, "mean_difference": 0.125, "mean_absolute_difference_as_percent_of_the_mean_size": 43.9, "mean_absolute_difference_in_changes_between_members_as_percent_of_their_mean_size": 18.9}, "RPBE against HSE06": {"on_each_member's_sign": {"agree": 1, "disagree": 1}, "on_each_pair's_order": {"agree": 1, "disagree": 0}, "mean_difference": 0.215, "mean_absolute_difference_as_percent_of_the_mean_size": 75.4, "mean_absolute_difference_in_changes_between_members_as_percent_of_their_mean_size": 29.7}}}, {"quantity": "the top's height over the separated reactants, with the site neutral, any molecule in the gas and any carrier at the band edge of amorphous ZrO₂, in eV", "methods_and_checks": ["Plane-wave PAW DFT, with waves that fade out about a cutoff of 510 eV and end at 561, the one k-point (¼, ¼, ¼) and 0.01 eV of Gaussian smearing. A learned potential proposed each route, and r²SCAN and HSE06 each relaxed its ends and its elastic band, unless a member's note says otherwise. The other hybrids are single points on HSE06's path, and the other functionals on r²SCAN's. Each member has its own lowest route, so the partner atoms can differ, as well as what the series changes. A route has a start and an end. Each is this route's own local minimum, with the reactants or the products side by side, and their lowest form can lie well under it. Against 10 measured activation energies of H₂'s reaction with dangling bonds and of the H's loss, with zero-point terms, HSE06 was 0.35 eV off on average (16% of their size). That missed our marks, but beat predicting no change between like cases. The others' mean misses were: HISS 0.36 eV (17%), r²SCAN 0.39 eV (18%). At the Si and Ge of a channel, its barriers counted from H₂ in the gas were on average 0.33 eV too low (21%), and its energies to free an H atom 0.48 eV too high (18%). Some of the measured barriers count from H₂ dissolved in the oxide, which could move that first error by 0.1 eV (6%) either way. Those are all in Si, SiGe, SiC or SiO₂, and no other material's, passivant's or step's energy was checked."], "members": [{"member": "one of the stack's own Al–O bonds, at Al124–O88, 1.0 Å into the amorphous Al₂O₃ from interface 1, amorphous ZrO₂ under amorphous Al₂O₃", "HSE06": 2.13, "HISS": 2.13, "r²SCAN": 2.12, "r²SCAN+rVV10": 2.01, "RPBE": 2.52}, {"member": "one of the stack's own Zr–O bonds, at Zr39–O83, 1.3 Å into the amorphous ZrO₂ from interface 1, amorphous ZrO₂ under amorphous Al₂O₃", "note": "In HSE06 the program warned that an end may lie above its minimum, which would make the barrier from it too low. In HSE06 the path passes a well of at least 0.24 eV, so it is more than one step, and only one of its tops was climbed. In HSE06 the path dips at least 0.24 eV under its end on that side of the top, so the barrier from that dip is higher.", "HSE06": 1.6, "HISS": 1.65, "r²SCAN": 1.52, "r²SCAN+rVV10": 1.4, "RPBE": 1.99}], "agreement": {"margin": 0.05, "all methods": {"on_each_member's_sign": {"agree": 2, "disagree": 0}, "on_each_pair's_order": {"agree": 1, "disagree": 0}}, "HISS against HSE06": {"on_each_member's_sign": {"agree": 2, "disagree": 0}, "on_each_pair's_order": {"agree": 1, "disagree": 0}, "mean_difference": 0.025, "mean_absolute_difference_as_percent_of_the_mean_size": 1.3, "mean_absolute_difference_in_changes_between_members_as_percent_of_their_mean_size": 9.4}, "r²SCAN against HSE06": {"on_each_member's_sign": {"agree": 2, "disagree": 0}, "on_each_pair's_order": {"agree": 1, "disagree": 0}, "mean_difference": -0.045, "mean_absolute_difference_as_percent_of_the_mean_size": 2.4, "mean_absolute_difference_in_changes_between_members_as_percent_of_their_mean_size": 13.2}, "r²SCAN+rVV10 against HSE06": {"on_each_member's_sign": {"agree": 2, "disagree": 0}, "on_each_pair's_order": {"agree": 1, "disagree": 0}, "mean_difference": -0.16, "mean_absolute_difference_as_percent_of_the_mean_size": 8.6, "mean_absolute_difference_in_changes_between_members_as_percent_of_their_mean_size": 15.1}, "RPBE against HSE06": {"on_each_member's_sign": {"agree": 2, "disagree": 0}, "on_each_pair's_order": {"agree": 1, "disagree": 0}, "mean_difference": 0.39, "mean_absolute_difference_as_percent_of_the_mean_size": 20.9, "mean_absolute_difference_in_changes_between_members_as_percent_of_their_mean_size": 0.0}}}]}